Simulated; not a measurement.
{"formula": "AgIn5Se8", "space_group": "P-42m", "property": "Seebeck coefficient against doping and temperature", "of": {"carriers": "holes"}, "method": {"name": "Boltzmann equation at a constant relaxation time, on r²SCAN's bands with spin–orbit coupling and without rVV10", "program": "The DFT code and BoltzTraP2 26.3.1", "known_error": "In our tests on 18 doped crystals with gaps under 1 eV in r²SCAN, it missed 76 measured coefficients by 24 μV/K in the median, and nine in ten by under 100. Our checks add no k-points between the lines that a note describes, so a value can occasionally be off by several times what they show, above all where many bands cross near an edge, as in a supercell."}, "notes": ["Each mass is that of one parabolic band with as many holes and the same conductivity or Seebeck coefficient. Those are of the holes alone, and count the undoped crystal's own among them.", "While one sign of carrier conducts, the coefficient depends on how the relaxation time changes with energy, and not on its length. The second set of values has scattering in proportion to the density of states, which in doped crystals missed measurements by more, nearly always falling short, and sometimes had the wrong sign.", "The highest power factor is sought among the dopings of 10¹⁷ to 10²¹ per cm³ that give the coefficient the carriers' own sign, and leave the Fermi level within 0.5 eV of the gap.", "Doping only moves the Fermi level in the static crystal's bands, which is crude at 10²¹ per cm³. Phonon drag and polarons are left out, and whether the crystal can be so doped or so heated isn't calculated.", "The remaining notes are on the crystal's structure and ground state.", "A real form can lie above another if it is made at high pressure or temperature. DFT can also misrank two forms, as r²SCAN puts rutile above anatase, and hcp Co above bcc.", "r²SCAN+rVV10 puts Cu's and Ag's filled d levels too high, so such a compound's gap is typically 0.6 to 1.1 eV too narrow, and can close."], "caution": "Some of these results are doubtful; see the notes after them.", "values": {"net_doping_per_cm3": [1e+18, 1e+19, 1e+20, 1e+21], "seebeck_coefficient_microvolt_per_K": {"300 K": [686, 488, 290, 98], "600 K": [662, 538, 340, 138], "900 K": [-180, 438, 360, 158]}, "seebeck_coefficient_with_scattering_by_density_of_states_microvolt_per_K": {"300 K": [672, 474, 278, 94], "600 K": [-533, 441, 339, 144], "900 K": [-341, -411, 252, 165]}, "seebeck_coefficient_by_axis_microvolt_per_K": {"a": {"300 K": [686, 488, 290, 98], "600 K": [683, 538, 340, 138], "900 K": [-111, 470, 360, 157]}, "c": {"300 K": [673, 476, 290, 137], "600 K": [-55, 541, 360, 156], "900 K": [-395, -198, 392, 228]}}, "conductivity_over_relaxation_time_1e18_per_ohm_m_s": {"300 K": [0.02, 0.2, 2.0, 20], "600 K": [0.02, 0.19, 1.9, 18], "900 K": [0.15, 0.2, 1.8, 17]}, "conductivity_over_relaxation_time_by_axis_1e18_per_ohm_m_s": {"a": {"300 K": [0.03, 0.3, 3.0, 30], "600 K": [0.03, 0.28, 2.8, 27], "900 K": [0.17, 0.29, 2.6, 24]}, "c": {"300 K": [0.00079, 0.0078, 0.074, 0.9], "600 K": [0.0017, 0.0082, 0.081, 0.85], "900 K": [0.11, 0.029, 0.089, 0.9]}}, "undoped_seebeck_coefficient_microvolt_per_K": {"600 K": -401, "900 K": -262}, "undoped_seebeck_coefficient_with_scattering_by_density_of_states_microvolt_per_K": {"600 K": -488, "900 K": -309}, "undoped_seebeck_coefficient_by_axis_microvolt_per_K": {"a": {"600 K": -348, "900 K": -222}, "c": {"600 K": -543, "900 K": -370}}, "undoped_conductivity_over_relaxation_time_1e18_per_ohm_m_s": {"600 K": 0.015, "900 K": 0.2}, "undoped_conductivity_over_relaxation_time_by_axis_1e18_per_ohm_m_s": {"a": {"600 K": 0.016, "900 K": 0.22}, "c": {"600 K": 0.012, "900 K": 0.17}}, "undoped_carriers_of_each_sign_per_cm3": {"600 K": 7.6e+16, "900 K": 1.2e+18}, "fermi_level_below_the_valence_band_top_eV": {"300 K": [-0.14, -0.09, -0.02, 0.07], "600 K": [-0.34, -0.22, -0.09, 0.06], "900 K": [-0.5, -0.36, -0.18, 0.03]}, "conductivity_mass_in_electron_masses": {"300 K": [1.4, 1.4, 1.4, 1.4], "600 K": [1.5, 1.5, 1.5, 1.5], "900 K": [1.6, 1.6, 1.6, 1.7]}, "seebeck_mass_in_electron_masses": {"300 K": [4.4, 4.4, 4.3, 3.5], "600 K": [3.3, 3.3, 3.3, 2.7], "900 K": [2.6, 2.6, 2.6, 2.2]}, "highest_power_factor_over_relaxation_time_1e10_W_per_m_K2_s": {"300 K": 24, "600 K": 38, "900 K": 43}, "doping_at_that_power_factor_per_cm3": {"300 K": 4e+20, "600 K": 6e+20, "900 K": 7e+20}, "seebeck_coefficient_at_that_power_factor_microvolt_per_K": {"300 K": 166, "600 K": 183, "900 K": 190}, "gap_of_these_bands_eV": 0.67}, "structure": {"cell": {"a": 5.799, "c": 11.761}, "sites": [["Ag", "1a", 0, 0, 0], ["In", "1b", 0.5, 0.5, 0.5], ["In", "4m", 0, 0.5, 0.2453], ["Se", "4n", 0.225, 0.225, 0.3883], ["Se", "4n", 0.2754, 0.2754, 0.8836]], "relaxed_in": "r²SCAN+rVV10", "starting_structure": "a measured one from the Crystallography Open Database"}, "ground_state": {"method": "r²SCAN+rVV10", "program": "dft", "energy_above_hull_meV_per_atom": 6, "magnetic_order": "none"}, "notes_on_the_results": {"notes": ["The undoped crystal's own electrons and holes change the coefficient by 10 μV/K or more up to 10¹⁸ per cm³ at 600 K and up to 10¹⁹ at 900 K, and the second set's often at heavier doping and lower temperature too. Those values, of which some even have their sign reversed, hang on the gap, and on giving electrons and holes the same relaxation time. r²SCAN usually makes a gap too narrow. HSE06 gives these bands a gap of 1.18 eV.", "The bands have a gap of 0.67 eV, against a gap of 0.67 eV without spin–orbit coupling.", "Within 0.3 eV of their top, the valence bands have maxima at A (one valley, shared by 2 bands), at Γ (one valley, 0.05 eV lower) and at Γ (one valley, 0.12 eV lower). Valleys with a barrier of under 15 meV between them count as one. Where two bands cross, the interpolation can make the crossing look like a valley.", "The sums count the calculated bands' states within 1.2 eV of the band edges, with BoltzTraP2's limit on the Fermi function's argument (fd._FD_XMAX) set to 60. For the second set, our script finds the mean squared velocity at each energy in bins of 0.005 meV, on up to eight randomly shifted k-meshes.", "BoltzTraP2 interpolated the bands from 609 k-points that symmetry leaves distinct, and misses further points near the edges by about 1 meV. The crystal's lattice planes lie up to 11.8 Å apart, so each k-point near a band edge was put on a line of 16 across the zone, at right angles to those planes. As a check, the sums were repeated with lines of half as many, and with a Fourier series that is smoother from one line to the next, each time with other random shifts. That changes the given tables of Seebeck coefficients and conductivities by 4% or less, with a coefficient's size taken as at least 86 μV/K and at most 500.", "The undoped values hang on the gap, and the coefficient above all on the assumption that electrons and holes have the same relaxation time. At 600 K they hold only for a perfect crystal, since a real one's defects can outnumber so few carriers. At 300 K so few carriers cross the gap that they aren't given.", "The values without an axis are for grains of all orientations side by side. It can conduct under 5% as well along c as it does at best, so the coefficient there is of little use, and a few carriers of the other sign can set it.", "The remaining notes are on the crystal's structure and ground state.", "The crystal lies 6 meV per atom above another structure of this formula, one built by analogy with a form of AgIn₅S₈, in space group F-43m."]}, "run_times": {"this_property": ["r²SCAN single point, 2 runs (14 atoms): 17 s (32 k-points) and 29 s (100 k-points) on 4 vCPUs (AMD EPYC).", "r²SCAN single point with band energies (14 atoms, 64 k-points, bands at 59 k-points): 21 s on 16 vCPUs (AMD EPYC).", "r²SCAN single point with band energies (14 atoms, 64 k-points, bands at 14 k-points): 31 s on 4 vCPUs (AMD EPYC).", "r²SCAN+SOC single point with band energies, 4 runs (14 atoms, 75 k-points): from 30 s (bands at 12 k-points) to 2.0 min (bands at 121 k-points) on 16 vCPUs (AMD EPYC), summing to 4.6 min.", "r²SCAN+SOC single point with band energies, 3 runs (14 atoms, 75 k-points): from 2.1 min to 5.5 min (both of those: bands at 137 k-points) on 16 vCPUs (Intel Xeon), summing to 12 min.", "BoltzTraP2, band interpolation and Boltzmann transport, 3 runs (14 atoms, 14 bands): from 17 s (340 irreducible k-points) to 20 s (609 irreducible k-points) on 4 vCPUs (AMD EPYC), summing to 54 s.", "BoltzTraP2, band interpolation and search for valleys (14 atoms, 14 bands, 203 irreducible k-points): 6 s on 4 vCPUs (AMD EPYC).", "Together these used 4.8 vCPU-hours."]}}